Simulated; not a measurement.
{"formula": "ScF3", "space_group": "P6/mmm", "property": "elastic stiffness", "method": {"name": "r²SCAN, from the stresses under strains of about 1% with the atoms relaxed, at 0 K", "program": "dft", "known_error": "In our tests of r²SCAN on semiconductors and insulators without moments, the bulk modulus was typically 6% from the measured one (167 crystals), and the shear modulus 4%, mostly too high (57)."}, "notes": ["The constants are the independent ones, in Voigt's notation, with x along a and y in the plane of a and b.", "The first three moduli are a polycrystal's, as Hill's means of Reuss's and Voigt's bounds, and they give the sound speeds and the Debye temperature. The hydrostatic bulk modulus is a single crystal's, in the limit of zero pressure. The minimum conductivity is Cahill's estimate of what vibrations alone would carry in the same solid fully disordered, at high temperature, and isn't the crystal's.", "An elastically stable crystal can still have unstable vibrations.", "The remaining notes are on the crystal's structure and ground state.", "A real form can lie above another if it is made at high pressure or temperature. DFT can also misrank two forms, as r²SCAN puts rutile above anatase, and hcp Co above bcc.", "The gap of a halide in r²SCAN is typically 25 to 35% too narrow, by our tests."], "caution": "Some of these results are doubtful; see the notes after them.", "structure": {"cell": {"a": 7.832, "c": 4.031}, "sites": [["Sc", "3f", 0.5, 0, 0], ["F", "3g", 0.5, 0, 0.5], ["F", "6l", 0.2141, 0.4282, 0]], "relaxed_in": "r²SCAN", "starting_structure": "a measured one from the Crystallography Open Database"}, "values": {"bulk_modulus_GPa": 72.1, "shear_modulus_GPa": 36.6, "young_modulus_GPa": 93.9, "poisson_ratio": 0.28, "elastically_stable": true, "elastic_constants_GPa": {"C11": 138, "C12": 46.0, "C13": 12.9, "C33": 237, "C44": 16.2}, "density_g_per_cm3": 2.37, "hydrostatic_bulk_modulus_GPa": 71.4, "bulk_modulus_bounds_GPa": [71.4, 72.9], "shear_modulus_bounds_GPa": [28.2, 45.0], "universal_anisotropy_index": 3.0, "bulk_over_shear_modulus": 1.97, "young_moduli_along_x_y_z_GPa": [122, 122, 235], "linear_compressibilities_along_x_y_z_per_TPa": [5.18, 5.18, 3.66], "longitudinal_sound_speed_km_per_s": 7.14, "transverse_sound_speed_km_per_s": 3.93, "mean_sound_speed_km_per_s": 4.38, "debye_temperature_K": 499, "minimum_lattice_thermal_conductivity_W_per_m_K": 1.2}, "measured": ["Measured on ScF3 (Pm-3m): bulk modulus 60 GPa (powder, high-pressure diffraction in silicone oil).", "Measured on ScF3 (Pm-3m): bulk modulus 61 GPa (290 K, neutron powder diffraction).", "Measured on ScF3 (Pm-3m): density 2.5 g/cm³.", "Measured on ScF3 (rhombohedral): density 2.5 g/cm³."], "ground_state": {"method": "r²SCAN", "program": "dft", "energy_above_hull_meV_per_atom": 9, "magnetic_order": "none"}, "notes_on_the_results": {"notes": ["The crystal is so anisotropic that its polycrystal's shear modulus, and what follows from that, is only a rough guide.", "The remaining notes are on the crystal's structure and ground state.", "The crystal lies 9 meV per atom above another structure of this formula, a measured one (COD 4127282) in space group Pm-3m."]}, "run_times": {"this_property": ["r²SCAN relaxation in a fixed cell for the elastic constants, 3 runs (12 atoms, 112 k-points): from 12 s (3 steps) to 13 s (2 steps) on 4 vCPUs (AMD EPYC), summing to 38 s.", "r²SCAN relaxation in a fixed cell for the elastic constants, 2 runs (12 atoms, 112 k-points, 4 steps): 9 to 10 s each on 16 vCPUs (AMD EPYC).", "Together these used 7.6 vCPU-minutes."]}}